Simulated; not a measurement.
{"formula": "HfC", "space_group": "Fm-3m", "property": "the elastic constants, and the bulk, shear and Young's moduli", "method": {"name": "small strains, starting from the crystal as relaxed in r²SCAN", "program": "our DFT code", "run_in": "r²SCAN", "as_run": ["Our DFT code strained the relaxed crystal, in r²SCAN."], "in_general": "The cell is strained slightly along each independent direction, its atoms are relaxed, and the elastic constants are read from the stresses, in the ground state's own method and magnetic order. The moduli are Hill's means for a dense polycrystal at 0 K. They say how a perfect crystal gives at first, and nothing of when it yields or breaks. Our DFT code, VASP or ABINIT gives the forces and stresses, and our own scripts fit the constants to them. Outside our DFT code they also relax the atoms, and they correct VASP's stress for its cutoff."}, "notes": ["Our DFT code strained the relaxed crystal, in r²SCAN."], "structure": {"cell": {"a": 4.641}, "sites": [["Hf", "4a", 0, 0, 0], ["C", "4b", 0.5, 0.5, 0.5]], "relaxed_in": "r²SCAN", "starting_structure": "a calculated one from the Materials Project"}, "values": {"bulk_modulus_in_GPa": 246, "shear_modulus_in_GPa": 195, "Young's_modulus_in_GPa": 463}, "notes_on_the_results": {"notes": ["Elastic constants in GPa (atoms relaxed under strains of about 2%): C₁₁ = 520, C₁₂ = 109, C₄₄ = 188.", "A polycrystal, by Hill's mean: bulk modulus 246 GPa, shear modulus 195 GPa, Young's modulus 463 GPa, Poisson's ratio 0.19."]}, "run_times": {"this_calculation": ["Our DFT code, r²SCAN relaxation in a fixed cell for the elastic constants, 2 runs (2 atoms, 25×25×25 k-mesh, 1 step): 14 to 15 s each on 16 vCPUs (AMD EPYC)."]}}